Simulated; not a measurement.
{"formula": "Lu2AlSi2", "space_group": "Immm", "property": "orbital make-up of the electronic states", "method": {"name": "r²SCAN, with Löwdin's projections of the states", "program": "our DFT code", "known_error": "In our tests on 61 crystals, our DFT code and VASP agreed within 0.05 eV on a centre and 1 point on a share nine times in ten, but another choice of orbitals often changes a share by 10 to 60% of itself, and typically moves a centre by 0.1 eV, or by 0.3 for an early metal's d and 0.7 for a metal's p."}, "notes": ["Our DFT code projects the states on free atoms' orbitals, made orthogonal by Löwdin's method, and our own script averages over energy, so counts and shares are approximate.", "A shell's centre is the mean energy of the middle 80% of its filled states, over all its element's atoms, and its marks are the means around their 10% and 90% points. Its count includes its share of the bonds, so a formally empty shell has one too.", "Energies are from the Fermi level, and states are counted down to −12 eV, or −17 for Lu 5d, Al 3p and Si 3p. A shell may have gaps between its marks, so its centre is a mean and needn't be a level. Weight in a distant band can pull a mark far out, and the centre too.", "Densities of states are of both spins, and are converged to about 5%, except beside narrow peaks and in dips. Those at the Fermi level are averaged over about 0.1 eV, so beside a steep edge they take in its tail.", "The rest of the states lies in shells that aren't named, such as most elements' outer s, or in no orbital, as between the atoms. Most metals' empty p shells aren't projected on, so their neighbours' counts and shares take in part of that weight.", "The d shell of Lu is wide enough to take in part of the neighbours' states, so its weight in the filled states and at the Fermi level can be too high.", "r²SCAN puts Lu's filled 4f levels too high, so their centre is too shallow.", "These states are calculated without spin–orbit coupling, which would split Lu 4f."], "values": {"filled_shells": {"Lu 5d": {"electrons_per_atom": 2.4, "centre_eV": -2.38, "lower_mark_eV": -7.6, "upper_mark_eV": -0.3}, "Lu 4f": {"electrons_per_atom": 14.0, "centre_eV": -4.52, "lower_mark_eV": -4.6, "upper_mark_eV": -4.5}, "Al 3p": {"electrons_per_atom": 2.2, "centre_eV": -3.7, "lower_mark_eV": -9.1, "upper_mark_eV": -0.9}, "Si 3p": {"electrons_per_atom": 2.9, "centre_eV": -3.27, "lower_mark_eV": -7.0, "upper_mark_eV": -1.1}}, "states_at_the_fermi_level_per_eV_per_atom": 0.44, "mean_states_per_eV_per_atom_in_ranges_from_the_fermi_level": {"−1.5 to 0 eV": 0.53, "−0.3 to 0 eV": 0.51, "0 to 0.3 eV": 0.31, "0 to 1.5 eV": 0.27}, "shares_at_the_fermi_level_percent": {"Lu 5d": 62, "Si 3p": 18, "Al 3p": 7, "the rest": 13}, "states_at_the_fermi_level_per_eV_per_atom_of_its_element": {"Lu 5d": 0.68, "Lu 4f": 0.004, "Al 3p": 0.15, "Si 3p": 0.2}}, "structure": {"cell": {"a": 3.999, "b": 5.621, "c": 8.394}, "sites": [["Lu", "4i", 0, 0, 0.2895], ["Al", "2b", 0, 0.5, 0.5], ["Si", "4g", 0, 0.2892, 0]], "relaxed_in": "r²SCAN", "starting_structure": "a measured one from the Crystallography Open Database"}, "ground_state": {"method": "r²SCAN", "program": "our DFT code", "energy_above_hull_meV_per_atom": 0, "magnetic_order": "none"}, "notes_on_the_results": {"notes": ["Within 1.5 eV of the Fermi level the density of states, per eV and atom and averaged over about 0.1 eV, is highest (0.65) at the lower end of that range. Within 1.5 eV of the Fermi level it is lowest (0.18) at +0.65 eV."]}, "run_times": {"this_property": ["Our DFT code, r²SCAN single point with density of states (5 atoms, 11×11×11 k-mesh, 20×20×20 k-mesh for the density of states): 16 s on 16 vCPUs (AMD EPYC)."]}}